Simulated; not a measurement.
{"formula": "TlNdP4O12", "space_group": "P2_1/c", "property": "orbital make-up of the electronic states", "method": {"name": "r²SCAN, with Löwdin's projections of the states", "program": "our DFT code", "known_error": "In our tests on 61 crystals, our DFT code and VASP agreed within 0.05 eV on a centre and 1 point on a share nine times in ten, but another choice of orbitals often changes a share by 10 to 60% of itself, and typically moves a centre by 0.1 eV, or by 0.3 for an early metal's d and 0.7 for a metal's p."}, "notes": ["Our DFT code projects the states on free atoms' orbitals, made orthogonal by Löwdin's method, and our own script averages over energy, so counts and shares are approximate.", "A shell's centre is the mean energy of the middle 80% of its filled states, over all its element's atoms, and its marks are the means around their 10% and 90% points. Its count includes its share of the bonds, so a formally empty shell has one too.", "What a shell has below the lowest energy that is counted, as in the 2s bands of N, O and F, is left out, so its count can be short.", "Energies are from the valence-band top, and states are counted down to −12 eV, or −17 for Tl 6s. A shell may have gaps between its marks, so its centre is a mean and needn't be a level. Weight in a distant band can pull a mark far out, and the centre too.", "The shares of the highest filled and the lowest empty state are means over any states that are degenerate with them. Those within 0.3 eV can differ, since a flatter band nearby can outweigh that state.", "The rest of the states lies in shells that aren't named, such as most elements' outer s, or in no orbital, as between the atoms. Most metals' empty p shells aren't projected on, so their neighbours' counts and shares take in part of that weight.", "The d shell of Nd is wide enough to take in part of the neighbours' states, so its weight in the filled states can be too high.", "These states are calculated without spin–orbit coupling, which would split Tl 6p.", "The remaining notes are on the crystal's structure and ground state.", "Nd is calculated as trivalent, with its 4f electrons held in the core, so their moment and levels are left out. Its PAW file is pslibrary's, regenerated with an added f projector that was set by agreement with VASP.", "The gap in r²SCAN is usually too narrow, but the 4f levels that are left out, above all Pr's and Tb's, can really lie inside a wide gap, and make the real one narrower still.", "With spin–orbit coupling a gap in r²SCAN is usually too narrow, so it needn't be nearer the real one than the gap without.", "The ground state's values with spin–orbit coupling are our DFT code's without it, plus the changes that VASP finds in r²SCAN, since our DFT code can't add it with our PAW files that hold 4f electrons in the core."], "caution": "The crystal's structure or ground state is in some doubt; see the notes after the results.", "values": {"filled_shells": {"Tl 6s": {"electrons_per_atom": 1.9, "centre_eV": -1.81, "lower_mark_eV": -4.0, "upper_mark_eV": -0.1}, "Tl 6p": {"electrons_per_atom": 0.4, "centre_eV": -2.43, "lower_mark_eV": -5.1, "upper_mark_eV": -0.5}, "Nd 5d": {"electrons_per_atom": 1.1, "centre_eV": -3.45, "lower_mark_eV": -5.8, "upper_mark_eV": -0.9}, "P 3p": {"electrons_per_atom": 1.1, "centre_eV": -5.52, "lower_mark_eV": -9.9, "upper_mark_eV": -1.9}, "O 2p": {"electrons_per_atom": 5.0, "centre_eV": -2.72, "lower_mark_eV": -6.9, "upper_mark_eV": -0.5}}, "shares_within_0.3_eV_of_the_valence_band_top_percent": {"O 2p": 85, "Tl 6s": 11, "Tl 6p": 1, "P 3p": 1, "the rest": 2}, "shares_within_0.3_eV_of_the_conduction_band_bottom_percent": {"Tl 6p": 72, "Nd 5d": 10, "O 2p": 5, "P 3p": 2, "the rest": 11}, "shares_of_the_highest_filled_state_percent": {"O 2p": 80, "Tl 6s": 17, "Tl 6p": 1, "P 3p": 1, "the rest": 2}, "shares_of_the_lowest_empty_state_percent": {"Tl 6p": 67, "Nd 5d": 10, "O 2p": 5, "P 3p": 2, "the rest": 16}}, "structure": {"cell": {"a": 10.475, "b": 9.081, "c": 12.959, "beta": 125.19}, "sites": [["Tl", "4e", 0.2521, 0.0652, 0.0409], ["Nd", "4e", 0.3156, 0.7271, 0.8159], ["P", "4e", 0.0234, 0.0233, 0.2749], ["P", "4e", 0.1978, 0.6027, 0.0223], ["P", "4e", 0.3181, 0.1736, 0.359], ["P", "4e", 0.3843, 0.0978, 0.7393], ["O", "4e", 0.0395, 0.5421, 0.8973], ["O", "4e", 0.0676, 0.5889, 0.7167], ["O", "4e", 0.1358, 0.5885, 0.3074], ["O", "4e", 0.1495, 0.1546, 0.3333], ["O", "4e", 0.1601, 0.7018, 0.0926], ["O", "4e", 0.2646, 0.0519, 0.5955], ["O", "4e", 0.2727, 0.2069, 0.7513], ["O", "4e", 0.3004, 0.658, 0.9861], ["O", "4e", 0.3675, 0.0357, 0.3295], ["O", "4e", 0.4195, 0.2448, 0.4855], ["O", "4e", 0.4272, 0.5318, 0.3245], ["O", "4e", 0.4863, 0.6845, 0.7467]], "relaxed_in": "r²SCAN", "starting_structure": "a calculated one from the Materials Project"}, "ground_state": {"method": "r²SCAN", "program": "our DFT code", "energy_above_hull_meV_per_atom": 0, "magnetic_order_without_4f_moments": "none"}, "notes_on_the_results": {"notes": ["The remaining notes are on the crystal's structure and ground state.", "The ground state's band edges weren't searched for again with spin–orbit coupling, so its gap with that may be too wide."]}, "run_times": {"this_property": ["Our DFT code, r²SCAN single point with density of states (72 atoms, 3×3×3 k-mesh, 6×6×6 k-mesh for the density of states): 7.3 min on 16 vCPUs (AMD EPYC)."]}}